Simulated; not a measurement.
{"property": "how strain changes a hop's barrier", "host": "4H-SiC", "formula": "SiC", "defect": "an interstitial La", "symbol": "La_i", "method": "Plane-wave PAW DFT, in a supercell of 160 sites with one k-point away from Γ, Gaussian smearing of 0.01 eV and no symmetry, at 0 K and without vibrations, dispersion or spin–orbit coupling. The starts are the lowest form and the highest saddle of the lowest path for long-range travel that a search with elastic bands had found in r²SCAN, without strain and with an older build. r²SCAN relaxed the atoms to 0.005 eV/Å without strain, and to 0.01 at each strain of the series. The saddle, to twice those forces, came from a minimum-mode search that tested its curvature and order once but not its ends, and was mostly followed by relaxations across that mode and our own Newton steps along it. HSE06 and PBEsol each moved the atoms again, without strain. Each method has its own lattice and elastic constants, and its cutoff's middle is 450 eV in r²SCAN, 390 eV in HSE06 and 390 eV in PBEsol. Each relaxed cell was searched for lower electronic states. A strained one starts from the unstrained structure and magnetic order, so another form may come lower under strain. Dipoles come from the stress less the perfect supercell's, averaged over the defect's own symmetry. Charged formation energies have Kumagai and Oba's correction, with r²SCAN's static permittivity and its slope in the strain. Their dipoles take the band edge's own slope, in place of the program's estimated offset. A barrier is a plain difference of energies.", "known_error": "This kind missed its check against measurements. The main methods missed five measured migration volumes, all small, by 93% of their mean size on average. Only one was in a host with a gap, germanium, where r²SCAN has the right sign but over twice the size. No saddle's anisotropy was checked. A migration volume can depend on the supercell's size, mostly in oxides and Ge. In r²SCAN a larger supercell changed 13 of 77 migration volumes by over 10% and 0.5 Å³, with a median of 19% among those. Ten of them were among the 32 in oxides, and two among the five in Ge.", "definitions": "Strain and stress are positive in tension. The conventional cell's a lies along x and its b in the plane of x and y, and tensors are listed as xx, yy, zz, yz, xz and xy. The elastic dipole is minus the formation energy's slope in the strain, with the atoms' chemical potentials fixed. The relaxation volume is that energy's slope in the pressure, where 1 Å³ is 6.24 meV/GPa. It's the crystal's change of volume at a fixed number of sites. An atom's listed neighbours are only its nearest, and may leave out bonds that are over about a tenth longer. A charged defect's values depend on where its electrons go, and have the Fermi level tied to the valence band's top unless they name the conduction band. Where a strain splits either edge, dipoles and slopes take its mean. The barrier is the saddle's energy over the lowest form's, which needn't lie beside it, and leaves out the defect's formation. The migration dipole is the saddle's less the mean over the lowest form's orientations, and a positive migration volume means that pressure raises the barrier. Under biaxial strain the crystal is a film on the named plane with a free face, and under uniaxial stress a bar along the named direction with free sides, both by linear elasticity. Slopes are for the printed orientation under each equivalent plane or direction. The series takes at each sign the one that lowers the energy most, as if the defect could turn, and does so for the form and the saddle separately, so it gives the easiest copy of this hop, which needn't be enough for long-range travel. The barrier's slopes hold only while a strain splits the lowest form's orientations by less than kT.", "notes": ["In its lowest form the added La has taken a site of Si, and the atom between the sites is the Si that it ousted.", "This charge needn't be the stable one at a given Fermi level.", "Without strain, one such path runs only within one plane, or any equivalent one, and the search found none as low that spreads further."], "host_crystal": {"space_group": "P6_3mc", "a_b_c_Å": {"r²SCAN": [3.078, 3.078, 10.077], "HSE06": [3.073, 3.073, 10.056], "PBEsol": [3.078, 3.078, 10.075]}, "volume_per_atom_Å3": {"r²SCAN": 10.33, "HSE06": 10.28, "PBEsol": 10.33}, "bulk_modulus_GPa": {"r²SCAN": 227, "HSE06": 233, "PBEsol": 222}, "elastic_constants_in_r²SCAN_GPa": {"C11": 524, "C12": 108, "C13": 51, "C33": 573, "C44": 172, "C66": 208}, "band_gap_eV": {"r²SCAN": 2.61, "HSE06": 3.15, "PBEsol": 2.12}, "gap_under_pressure_meV_per_GPa": {"r²SCAN": 2.2, "HSE06": 2.4, "PBEsol": 1.1}}, "lowest_form": {"charge": 3, "net_spin_μB": 0, "structure_in_r²SCAN": {"point_group_within_0.1_Å": "m", "in_words": "One La has 2 C at 2.22 to 2.23 Å, 2 C at 2.48 to 2.51 Å, 1 Si at 2.69 Å, 1 C at 2.84 Å, 6 Si at 2.85 to 3.23 Å and 1 C at 3.06 Å, and lies 0.53 Å from a site of Si, which in the perfect crystal has 4 neighbours at a mean 1.89 Å. One Si lies between the sites, with 4 C at 1.83 to 1.85 Å and 5 Si at 2.39 to 2.40 Å. The host's other largest moves are C by 0.61 Å, C by 0.60 Å and C by 0.32 Å.", "nearest_atoms_Å": ["La -0.97 0.56 -0.74", "Si 0.97 -0.56 0.74", "C -0.41 0.23 1.65", "C 1.19 -0.68 -1.07", "C 2.50 0.29 1.36", "C 1.00 -2.30 1.36", "C -0.55 2.65 -1.36", "C -2.58 -0.85 -1.36", "Si 1.02 1.35 2.19", "Si 1.01 -2.50 -0.65", "Si 2.70 0.37 -0.64", "Si 2.67 -1.54 2.12", "Si -0.66 -1.56 2.19", "C -0.59 0.35 -3.54", "Si -2.13 3.15 -0.56", "Si -3.81 0.26 -0.56", "Si -0.56 2.27 -3.12", "Si -2.24 -0.65 -3.12", "C -3.60 2.07 -1.17", "Si -2.10 1.21 2.05"]}, "Bader_charges_and_volumes_in_r²SCAN": "La +1.57 e and 16.9 Å³; Si +2.96 e and 3.4 Å³; the perfect host's C -2.89 e and 16.4 Å³; the perfect host's Si +2.89 e and 4.2 Å³", "elastic_dipole_eV": {"r²SCAN": [44.9, 47.4, 22.7, -3.9, 6.7, 2.2], "HSE06": [44.1, 46.5, 22.4, -3.8, 6.6, 2.1], "PBEsol": [42.3, 44.6, 20.6, -3.4, 5.9, 2.0]}, "relaxation_volume_Å3": {"r²SCAN": 27.0, "HSE06": 25.9, "PBEsol": 25.8}, "relaxation_volume_with_the_Fermi_level_at_the_conduction_band_Å3": {"r²SCAN": 28.1, "HSE06": 27.0, "PBEsol": 26.3}}, "saddle": {"charge": 3, "net_spin_μB": 0, "structure_in_r²SCAN": {"point_group_within_0.1_Å": "m", "in_words": "One La lies between the sites, with 1 C at 2.03 Å, 2 C at 2.40 to 2.42 Å, 2 Si at 2.59 Å, 2 C at 2.71 to 2.72 Å and 2 Si at 2.78 Å. One Si lies between the sites, with 1 C at 1.83 Å, 2 C at 2.08 to 2.10 Å, 2 Si at 2.37 to 2.38 Å and 1 La at 2.59 Å. A site of Si, which in the perfect crystal has 4 neighbours at a mean 1.89 Å, is empty, with 3 C at 1.97 to 2.08 Å and 1 C at 2.61 Å from its middle. The host's other largest moves are C by 0.83 Å and Si by 0.67 Å.", "nearest_atoms_Å": ["Si 0.97 -0.55 0.79", "La -0.75 0.44 -0.87", "C -0.18 0.10 2.05", "C -2.46 1.40 -0.32", "C -0.06 -1.84 -0.51", "C 1.59 0.95 -0.51", "Si 1.42 -2.74 0.00", "Si 3.12 0.11 0.00", "Si -1.90 1.08 -3.10", "C -0.19 1.87 -3.09", "C -1.73 -0.79 -3.09", "Si -0.13 -1.74 -2.49", "Si 1.45 0.97 -2.48"]}, "Bader_charges_and_volumes_in_r²SCAN": "La +1.36 e and 16.4 Å³; Si +2.50 e and 4.9 Å³", "elastic_dipole_eV": {"r²SCAN": [52.7, 35.9, 17.5, 1.0, -1.6, -14.5], "HSE06": [51.6, 35.1, 16.0, 1.1, -1.9, -14.3], "PBEsol": [49.6, 34.0, 14.8, 0.9, -1.5, -13.5]}, "relaxation_volume_Å3": {"r²SCAN": 24.9, "HSE06": 23.5, "PBEsol": 23.6}, "relaxation_volume_with_the_Fermi_level_at_the_conduction_band_Å3": {"r²SCAN": 26.0, "HSE06": 24.7, "PBEsol": 24.2}}, "hop": {"largest_moves_between_its_ends": "La by (0.9, -0.1, 1.0) Å, Si by (0.8, -0.6, 0.9) Å and Si by (-0.1, 0.0, 1.1) Å", "barrier_eV": {"r²SCAN": 2.8, "HSE06": 2.79, "PBEsol": 2.37}, "migration_dipole_eV": {"r²SCAN": [6.7, -10.1, -5.1, 1.0, -1.6, -14.5], "HSE06": [6.5, -10.0, -6.2, 1.1, -1.9, -14.3], "PBEsol": [6.4, -9.2, -5.7, 0.9, -1.5, -13.5]}, "migration_volume_Å3": {"r²SCAN": -2.0, "HSE06": -2.2, "PBEsol": -2.1}, "slopes_of_the_barrier": {"meV_per_%_of_biaxial_strain": {"(0 0 1)": {"r²SCAN": 25, "HSE06": 23, "PBEsol": 17}}, "meV_per_%_of_strain_under_uniaxial_stress": {"[1 0 0], [0 1 0]": {"r²SCAN": -90, "HSE06": -91, "PBEsol": -89}, "[1 1 0]": {"r²SCAN": 211, "HSE06": 209, "PBEsol": 197}}}, "classical_rates_with_an_assumed_prefactor_of_1e13_per_s": {"at_400_°C": {"log10_of_hops_per_s": {"r²SCAN": -7.9, "HSE06": -7.9, "PBEsol": -4.7}, "factor_at_1_GPa_of_pressure": {"r²SCAN": 1.2, "HSE06": 1.3, "PBEsol": 1.2}, "range_of_the_methods_in_decades": 3.2}, "at_1000_°C": {"log10_of_hops_per_s": {"r²SCAN": 1.9, "HSE06": 2.0, "PBEsol": 3.6}, "factor_at_1_GPa_of_pressure": {"r²SCAN": 1.1, "HSE06": 1.1, "PBEsol": 1.1}, "range_of_the_methods_in_decades": 1.7}}}, "agreement_of_the_methods": "Each of the defect's volumes and slopes has 3 methods. Of the 8 that aren't close to zero, they agree on every sign, and their range is a median 6% of the largest size.", "series_in_r²SCAN": {"hydrostatic_pressure": {"volume_change_%": [-1.5, 0.0, 1.5], "pressure_GPa": [3.51, 0.0, -3.3], "lowest_form": {"mean_distance_from_La_to_its_3_nearest_C_Å": [2.299, 2.309, 2.319]}, "saddle": {"mean_distance_from_La_to_its_1_nearest_C_Å": [2.024, 2.031, 2.04]}, "barrier_eV": [2.75, 2.795, 2.836]}, "biaxial_strain_on_(0 0 1)": {"strain_%": [-2.0, -1.0, 0.0, 1.0, 2.0], "stress_GPa": [-13.58, -6.51, 0.0, 5.98, 11.45], "volume_change_per_unit_strain": 1.82, "lowest_form": {"mean_distance_from_La_to_its_3_nearest_C_Å": [2.285, 2.297, 2.309, 2.322, 2.336]}, "saddle": {"mean_distance_from_La_to_its_1_nearest_C_Å": [2.01, 2.021, 2.031, 2.043, 2.056]}, "barrier_eV": [2.75, 2.771, 2.795, 2.822, 2.853]}, "uniaxial_stress_along_[1 0 0]_unless_another_is_named": {"strain_%": [-1.0, 0.0, 1.0], "stress_GPa": [-5.12, 0.0, 4.86], "volume_change_per_unit_strain": 0.73, "lowest_form": {"direction": ["[1 0 0]", null, "[1 1 0]"], "mean_distance_from_La_to_its_3_nearest_C_Å": [2.305, 2.309, 2.317]}, "saddle": {"direction": ["[1 1 0]", null, "[1 0 0]"], "mean_distance_from_La_to_its_1_nearest_C_Å": [2.023, 2.031, 2.034]}, "barrier_eV": [2.603, 2.795, 2.739]}}, "run_times": ["r²SCAN relaxation and search for lower states of the perfect supercell, in the DFT code (160 atoms): 68 s on 8 vCPUs (AMD EPYC).", "r²SCAN relaxation and search for lower states, in the DFT code (161 atoms): 129 s on 8 vCPUs (AMD EPYC).", "r²SCAN relaxations and searches for lower states under strain of the perfect supercell, in the DFT code, 4 runs (160 atoms): 89 to 167 s each on 8 vCPUs (AMD EPYC).", "r²SCAN relaxations and searches for lower states under strain, in the DFT code (161 atoms): 715 s on 8 vCPUs (AMD EPYC).", "r²SCAN saddle search and search for lower states, in the DFT code (161 atoms): 661 s on 8 vCPUs (AMD EPYC).", "r²SCAN saddle searches and searches for lower states under strain, in the DFT code (161 atoms): 1,109 s on 8 vCPUs (AMD EPYC).", "HSE06 relaxation and search for lower states of the perfect supercell, in the DFT code (160 atoms): 23 s on one H100.", "HSE06 relaxation and search for lower states, in the DFT code (161 atoms): 22 s on one H200.", "HSE06 saddle search and search for lower states, in the DFT code (161 atoms): 23 s on one H200.", "PBEsol relaxation and search for lower states of the perfect supercell, in the DFT code (160 atoms): 33 s on 8 vCPUs (AMD EPYC).", "PBEsol relaxation and search for lower states, in the DFT code (161 atoms): 65 s on 8 vCPUs (AMD EPYC).", "PBEsol saddle search and search for lower states, in the DFT code (161 atoms): 55 s on 8 vCPUs (AMD EPYC)."]}